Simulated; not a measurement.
{"formula": "Li3BN2", "space_group": "P2_1/c", "property": "point defect", "of": {"defect": "O on N's site", "site": ["N", "4e", 0.4938, 0.2032, 0.1338]}, "method": {"name": "r²SCAN supercell at one k-point, searched from several starting structures in PBEsol, relaxed in VASP, given its energies by single points in our DFT code, corrected for its size, and set against HSE06's band edges", "program": "VASP 6.6.1 for the supercells' structures, with our DFT code for their energies, our DFT code for the band edges and the permittivity, and pydefect 0.10.1 for the correction", "known_error": "Twenty donors' levels were 0.15 eV from measured ones on average, but the seven deeper than 0.1 eV were 0.4 off and the worst 1.4; formation energies were 0.5 eV off for Schottky and Frenkel pairs, nearly all in halides, and a like calculation of neutral oxygen vacancies was 0.8 eV off. All those tests but the oxygen vacancies' had VASP's energies for the supercells, and not our DFT code's. The cells weren't relaxed again in our DFT code, which would usually change the energies only slightly. A capture's relaxation and emission peak are more sensitive to that."}, "notes": ["Charges from +1 to −1 were calculated, in a supercell of 96 atoms whose images lie 9.7 Å apart. There, at one mean-value k-point, away from Γ, VASP relaxed eleven defect structures with PBEsol, and then, with r²SCAN, the best at each charge that the defect held. A relaxation stops, often at its first step in the second functional, once it is predicted to gain under 4 meV more in the first or 8 meV in the second, and that gain is counted. One that runs out of steps may have up to 50 meV left. The size correction (after Kumagai and Oba) uses a static permittivity of 7.7 to 11.2 by axis. Of two sites it is on the one that is lowest at a charge of +1, by 0.14 eV in PBEsol. Its other charges were started only there, and on another site its levels may differ.", "The remaining notes are on the crystal's structure and ground state.", "The gap in r²SCAN is typically 20 to 30% too narrow, by our tests."], "caution": "Some of these results are doubtful; see the notes after them.", "values": {"host_band_gap_eV": 4.7, "stable_charges": [1, 0, -1], "transition_levels": [{"charges": "+1/0", "above_valence_band_eV": 3.37, "below_conduction_band_eV": 1.33}, {"charges": "0/-1", "above_valence_band_eV": 3.66, "below_conduction_band_eV": 1.04}], "formation_energy_with_fermi_level_at_valence_band_top_eV": {"+1": -1.47, "0": 1.9, "-1": 5.57}, "formation_energy_with_fermi_level_in_mid_gap_eV": 0.88, "growth_for_these_energies": {"favours_the_defect": "most", "chemical_potentials_from_elements_at_0_K_eV": {"O": -5.58, "N": -2.45}, "in_equilibrium_with": ["solid BN from the Materials Project", "solid LiB₃ from the Materials Project", "solid Li₂O from the Materials Project"]}, "unpaired_electrons": {"+1": 0, "0": 1, "-1": 0}, "capture_of_a_carrier": {"charge_before": 0, "captures": "hole", "zero_phonon_line_eV": 3.37, "relaxation_energy_eV": null, "mean_phonon_energy_meV": null, "huang_rhys_factor": null, "classical_barrier_to_nonradiative_capture_eV": null, "emission_peak_if_radiative_eV": null, "emission_width_at_300_K_eV": null}}, "structure": {"cell": {"a": 5.105, "b": 7.039, "c": 6.722, "beta": 112.85}, "sites": [["Li", "4e", 0.2428, 0.2078, 0.3136], ["Li", "4e", 0.2487, 0.5126, 0.1247], ["Li", "4e", 0.2503, 0.5167, 0.5012], ["B", "4e", 0.2851, 0.6803, 0.8239], ["N", "4e", 0.0652, 0.5618, 0.7813], ["N", "4e", 0.4938, 0.2032, 0.1338]], "relaxed_in": "r²SCAN", "starting_structure": "a calculated one from the Materials Project"}, "ground_state": {"method": "r²SCAN", "program": "our DFT code", "energy_above_hull_meV_per_atom": 0, "magnetic_order": "none"}, "notes_on_the_results": {"notes": ["Aligned by the mean electrostatic potential, HSE06's valence-band top lies 0.57 eV below r²SCAN's, and its conduction-band bottom 0.12 eV above r²SCAN's, whose gap is 4.01 eV with the supercell's settings. Unless it is said below, a deep level stays put while those edges move, so its depth changes by that edge's shift.", "The formation energies and levels are from single points in our DFT code with r²SCAN, at the same k-point, on the structures that VASP relaxed: the perfect cell's and the defect's at charges of +1, 0 and −1. The elements' energies are our DFT code's too, as the chemical potentials are. The structures, the spins, the orbitals that decide which states count and the relaxation that follows a capture are VASP's. So are r²SCAN's own gap and band edges above, and the energy by which the perfect crystal traps a carrier, which therefore compares only roughly with the energies here.", "At a charge of +1, it has 1 B at 1.30 Å and 1 Li at 1.98 Å, where N had 1 B at 1.33 Å and 1 Li at 1.97 Å. At a charge of 0, with one unpaired electron and 68% of the atoms' spin on one B, one N and one O, it has 1 B at 1.37 Å and 3 Li at 1.90 to 2.03 Å, where N had 1 B at 1.33 Å and 2 Li at 1.97 to 2.12 Å, and lies 0.3 Å off the site. At a charge of −1, it has 1 B at 1.46 Å and 5 Li at 1.84 to 2.18 Å, where N had 1 B at 1.33 Å and 3 Li at 1.97 to 2.13 Å, and lies 0.3 Å off the site.", "At a charge of 0 the defect can capture a hole from the valence-band top, which frees 3.37 eV. The energy that the atoms then give to phonons is too sensitive to the small forces that were left on the initial structure, so it isn't given, and nor is what follows from it. Any error in HSE06's gap passes into these energies. The hole is taken from its band's edge, though by this method it first traps itself in this crystal, by perhaps 0.26 eV, which would lower the zero-phonon line by as much.", "N₂ and O₂ are taken as no richer than at 1000 K and 1 bar, and all else is at 0 K. With the Fermi level less than 1.47 eV above the valence-band top its energy is below zero, so it would form until it had pushed the Fermi level back.", "Only the nearest neighbours are listed, so longer bonds may be left out. HSE06 often makes so wide a gap too narrow, by a few tenths of an eV or, in the widest, by over 2 eV, so levels may lie further from one edge or both than is given, and one just inside the true gap may be missed. The edges' error also passes into the formation energies of charged states, and of those with a shallow or localised carrier."]}, "run_times": {"this_property": ["Our DFT code, r²SCAN single point (24 atoms, 48 k-points): 10 s on 4 vCPUs (Intel Xeon).", "Our DFT code, HSE06 single point with band energies (24 atoms, 24 k-points, bands at 3 k-points): 40 s on 16 vCPUs (AMD EPYC).", "Our DFT code, r²SCAN single point with band energies (24 atoms, 90 k-points, bands at 4 k-points): 18 s on 4 vCPUs (AMD EPYC).", "Our DFT code, r²SCAN DFPT Γ-point phonons, permittivity and Born charges with their ground state (24 atoms, 48 k-points, further k-points of its own for the field's response): 36 s on 16 vCPUs (AMD EPYC).", "pydefect, finite-size charge corrections, 12 runs: 2 to 3 s each on 4 vCPUs, summing to 27 s.", "Our DFT code, r²SCAN single point, 4 runs (96 atoms, 1 k-point): from 19 s to 34 s (spin-polarised) on 4 vCPUs (Intel Xeon), summing to 98 s.", "Its runs, timed or not, include those on the perfect crystal, and any on an element, but not those behind its hull of competing phases."]}}